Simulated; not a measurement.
{"formula": "RbInW2O8", "space_group": "P-3m1", "property": "phonon spectrum", "method": {"name": "harmonic phonons by finite displacements in r²SCAN", "program": "Our DFT code for the forces and phonopy 4.13 for the interpolation, with our own scripts for the force constants and sums", "known_error": "In our tests of r²SCAN, 11 of 136 crystals with a measured structure had an imaginary mode, and in 7 crystals whose lowest mode was at 20i to 73i cm⁻¹, VASP's lay within 9 cm⁻¹ of it."}, "notes": ["The force constants are from frozen waves at 4 distinct wavevectors, on a superlattice that is at least 11 Å across.", "The LO–TO splitting is from Born charges and ε∞ found by perturbation theory in our DFT code with r²SCAN.", "The zone's boundary is listed only where a wave doubles the cell.", "The dispersion's lines are in the reciprocal axes of the conventional cell, and run from Γ up to the wave that doubles the primitive cell. A point with * is interpolated, which is least sure for the lowest branches, and can make a real mode imaginary. At ζ = 0 the longitudinal modes have their shift for that direction.", "A negative frequency is an imaginary one.", "The values leave out spin–orbit coupling.", "The remaining notes are on the crystal's structure and ground state.", "A real form can lie above another if it is made at high pressure or temperature. DFT can also misrank two forms, as r²SCAN puts rutile above anatase, and hcp Co above bcc.", "In a wide-gap oxide of Ti, V, Nb, Ta, Mo or W, the gap in r²SCAN is typically 0 to 15% below the measured edge of absorption, by our tests."], "caution": "Some of these results are doubtful; see the notes after them.", "values": {"has_imaginary_modes": true, "most_imaginary_frequency_cm-1": -22, "most_imaginary_at": "A", "highest_frequency_cm-1": 1018, "optical_frequencies_at_gamma_cm-1": [12, 50, 50, 53, 53, 104, 107, 117, 123, 123, 133, 133, 197, 197, 208, 293, 293, 315, 315, 330, 337, 337, 341, 341, 342, 813, 813, 857, 857, 899, 944, 1006, 1018], "frequencies_at_zone_boundary_cm-1": {"A": [-22, -22, 14, 29, 29, 37, 74, 74, 99, 104, 109, 109, 126, 138, 138, 206, 206, 209, 294, 294, 305, 305, 333, 333, 340, 350, 350, 363, 812, 812, 857, 857, 942, 963, 1009, 1018], "L": [-21, 40, 53, 58, 72, 75, 91, 100, 109, 122, 125, 127, 144, 162, 179, 197, 208, 217, 263, 279, 284, 305, 318, 328, 339, 341, 350, 359, 812, 856, 877, 902, 905, 978, 1002, 1003], "M": [30, 31, 39, 45, 54, 90, 93, 95, 104, 120, 124, 128, 152, 171, 177, 205, 206, 219, 262, 278, 286, 307, 323, 325, 331, 339, 353, 364, 813, 856, 871, 894, 914, 983, 1003, 1003]}, "dispersion_cm-1": {"(ζ, 0, 0)": {"ζ = 0": [0, 0, 0, 12, 50, 53, 53, 53, 105, 107, 117, 123, 129, 133, 133, 197, 208, 227, 293, 305, 315, 315, 330, 337, 337, 341, 342, 343, 813, 813, 857, 899, 944, 960, 1006, 1018], "ζ = 1/4*": [21, 26, 40, 51, 52, 60, 85, 90, 108, 110, 112, 119, 138, 143, 151, 202, 214, 220, 280, 294, 302, 311, 327, 329, 332, 338, 349, 357, 813, 838, 856, 900, 926, 974, 1003, 1013], "ζ = 1/2": [30, 31, 39, 45, 54, 90, 93, 95, 104, 120, 124, 128, 152, 171, 177, 205, 206, 219, 262, 278, 286, 307, 323, 325, 331, 339, 353, 364, 813, 856, 871, 894, 914, 983, 1003, 1003]}, "(ζ, ζ, 0)": {"ζ = 0": [0, 0, 0, 12, 50, 53, 53, 53, 105, 107, 117, 123, 129, 133, 133, 197, 208, 227, 293, 305, 315, 315, 330, 337, 337, 341, 342, 343, 813, 813, 857, 899, 944, 960, 1006, 1018], "ζ = 1/3*": [15, 45, 45, 79, 79, 85, 100, 100, 108, 108, 114, 116, 174, 174, 174, 202, 202, 214, 264, 288, 288, 288, 324, 324, 332, 342, 342, 368, 837, 837, 874, 904, 904, 992, 998, 998], "ζ = 1/2": [30, 31, 39, 45, 54, 90, 93, 95, 104, 120, 124, 128, 152, 171, 177, 205, 206, 219, 262, 278, 286, 307, 323, 325, 331, 339, 353, 364, 813, 856, 871, 894, 914, 983, 1003, 1003]}, "(0, 0, ζ)": {"ζ = 0": [0, 0, 0, 12, 50, 50, 53, 53, 105, 115, 117, 123, 123, 133, 133, 197, 197, 211, 293, 293, 315, 315, 337, 337, 341, 341, 342, 361, 813, 813, 857, 857, 944, 961, 1009, 1018], "ζ = 1/4*": [13, 13, 13, 25, 27, 27, 69, 69, 104, 105, 115, 115, 123, 137, 137, 202, 202, 210, 293, 293, 310, 310, 334, 334, 341, 347, 347, 362, 812, 812, 857, 857, 943, 962, 1009, 1018], "ζ = 1/2": [-22, -22, 14, 29, 29, 37, 74, 74, 99, 104, 109, 109, 126, 138, 138, 206, 206, 209, 294, 294, 305, 305, 333, 333, 340, 350, 350, 363, 812, 812, 857, 857, 942, 963, 1009, 1018]}}, "density_of_states": {"bin_width_cm-1": 100, "percent_of_modes": [21, 20, 16, 19, 0, 0, 0, 0, 10, 8, 4], "percent_imaginary": 0.4}, "mean_frequency_cm-1": null, "zero_point_energy_meV_per_atom": null, "vibrational_entropy_J_per_K_mol_atoms": null, "isochoric_heat_capacity_J_per_K_mol_atoms": null}, "structure": {"cell": {"a": 5.875, "c": 7.584}, "sites": [["Rb", "1a", 0, 0, 0], ["In", "1b", 0, 0, 0.5], ["W", "2d", "1/3", "2/3", 0.2564], ["O", "2d", "1/3", "2/3", 0.0274], ["O", "6i", 0.1664, 0.8336, 0.3298]], "relaxed_in": "r²SCAN", "starting_structure": "a calculated one from the Materials Project"}, "ground_state": {"method": "r²SCAN", "program": "our DFT code", "energy_above_hull_meV_per_atom": 18, "magnetic_order": "none"}, "notes_on_the_results": {"notes": ["There are imaginary modes at 2 of the 4 wavevectors that were calculated. The lowest calculated mode is 22i cm⁻¹ at A. It has 41% of its kinetic energy on Rb, 40% on O and 19% on W, and moves the atoms mostly perpendicular to c. Rb moves furthest. So the crystal would probably distort at 0 K, unless zero-point motion prevents it. Heat can make such a structure stable, which harmonic phonons can't show.", "The optical frequencies at Γ are without the shift of the longitudinal modes, which takes none above the highest.", "The sums over the modes don't count as values, since they need every mode to be real. With every imaginary mode, which is 0.4% of all, taken as a real one of the same size, the sums over the zone give a mean frequency of 348 cm⁻¹, a zero-point energy of 64.8 meV per atom, and at 298 K an entropy of 27.6 and a heat capacity of 19.2 J/(K·mol of atoms). The lowest gap in the spectrum runs from 179 to 197 cm⁻¹.", "The remaining notes are on the crystal's structure and ground state.", "Another structure of this formula, one built by analogy with a form of RbGdW₂O₈, in space group C2/c, lies 17 meV per atom below the crystal."]}, "run_times": {"this_property": ["Our DFT code, r²SCAN single point, 13 runs (12 atoms, 4×4×4 k-mesh): 10 to 23 s each on 4 vCPUs (AMD EPYC), summing to 4.2 min.", "Our DFT code, r²SCAN single point, 29 runs (24 atoms, 32 k-points): 10 to 18 s each on 16 vCPUs (AMD EPYC), summing to 6.0 min.", "Our DFT code, r²SCAN DFPT permittivity and Born charges with their ground state (12 atoms, 48 k-points, further k-points of its own for the field's response): 10 s on 16 vCPUs (AMD EPYC).", "phonopy, phonon spectrum and thermal properties from given force constants (12 atoms): 5 s on 4 vCPUs (Intel Xeon).", "phonopy, phonon density of states from given force constants (12 atoms): 3 s on 4 vCPUs (Intel Xeon).", "phonopy, phonon dispersion from given force constants (12 atoms): 1 s on 4 vCPUs (Intel Xeon).", "Together these used 1.9 vCPU-hours."]}}